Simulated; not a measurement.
{"formula": "Na2MoO3(SeO3)", "space_group": "P2_13", "property": "spin–orbit splittings at the band edges", "method": {"name": "r²SCAN with spin–orbit coupling", "program": "dft", "known_error": "In our tests on 11 semiconductors with no atom heavier than tellurium, r²SCAN's split-off energies were typically 5% under the measured ones (in Carrier and Wei, arXiv:cond-mat/0403409), while its gaps are usually too narrow, and its spin splittings have had only one test against measurement (Sakano et al., arXiv:1205.3005)."}, "notes": ["The bands, and so the gap, were made self-consistent with spin–orbit coupling, with no atom moved.", "Coordinates of k are in the reciprocal axes of the conventional cell.", "The remaining notes are on the crystal's structure and ground state.", "In a wide-gap oxide of Ti, V, Nb, Ta, Mo or W, the gap in r²SCAN is typically 0 to 15% below the measured edge of absorption, by our tests."], "values": {"r²SCAN_gap_without_the_coupling_eV": 4.04, "r²SCAN_gap_with_the_coupling_eV": 4.02, "valence_top_at": "near k = (0.33, 0, 0.17)", "conduction_bottom_at": "near k = (0.08, 0, 0)", "valence_spin_splitting_meV": 15, "valence_spin_splitting_coefficient_α_eV_Å": 0.09, "conduction_spin_splitting_meV": 3, "conduction_spin_splitting_coefficient_α_eV_Å": "under 0.05"}, "structure": {"cell": {"a": 8.339}, "sites": [["Na", "4a", 0.2523, 0.2523, 0.2523], ["Na", "4a", 0.467, 0.467, 0.467], ["Mo", "4a", 0.008, 0.008, 0.008], ["Se", "4a", 0.6732, 0.6732, 0.6732], ["O", "12b", 0.0046, 0.2558, 0.0999], ["O", "12b", 0.0136, 0.5778, 0.6893]], "relaxed_in": "r²SCAN", "starting_structure": "a measured one from the Crystallography Open Database"}, "ground_state": {"method": "r²SCAN", "program": "dft", "energy_above_hull_meV_per_atom": 0, "magnetic_order": "none"}, "notes_on_the_results": {"notes": ["Without the coupling, neither edge is a threefold level that lies clear of the other bands, so no split-off energy is given.", "Spins at the valence edge: the band's two branches lie 15 meV apart. The edge lies 0.178 Å⁻¹ from X, where time reversal makes them meet, and 4.2 meV higher than the band there. Near X they part by 2αk, with a linear coefficient α of 0.09 eV Å along [1 0 0] and next to nothing across it. The spins keep mostly to one axis, along [1 0 0]. Their component along it makes up 100% of their squared length, with each direction of k weighted by its splitting squared. The points that are equivalent to it, or nearly, have other axes, and over them all the share is 33%. Rashba's pattern makes up 0% of the spins' squared length, with the same weights.", "Spins at the conduction edge: the band's two branches lie 3.4 meV apart. The edge lies 0.063 Å⁻¹ from Γ, where time reversal makes them meet, and 1.2 meV lower than the band there. Near Γ they have no splitting that is linear in k, or one with a coefficient under 0.05 eV Å. The fit gives about 0.029, which is too small to be resolved here."]}, "run_times": {"this_property": ["r²SCAN+SOC single point with band energies (40 atoms, 3×3×3 k-mesh, with a search for the band edges over many further k-points): 2.3 min on 16 vCPUs (AMD EPYC)."]}}